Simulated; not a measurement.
{"formula": "Cs2SrMnCl6", "space_group": "Fm-3m", "property": "magnetic ground state among collinear orders", "method": {"name": "r²SCAN+U+rVV10 (U = 1.7 eV on Mn)", "program": "dft", "known_error": "On oxides and halides with a U in our tests, it told rightly whether a magnet has a net moment or is an antiferromagnet in 158 of 184, missed measured ordered moments by 0.3 μB on average, and gave an order to 10 of 11 that really have none. Its competing phases and elements may have used any of our builds. Put on one zero, their energies agreed within 0.13 meV per atom in nine of ten, but about one magnetic run in fifty ended in another state."}, "notes": ["The moments are spins alone, and a site's is that within a sphere whose radius is about 0.4 of its atom's shortest bond.", "In our tests on five chlorides and bromides, the gap in r²SCAN with a U was up to 1.5 eV too narrow."], "caution": "Some of these results are doubtful; see the notes after them.", "values": {"magnetic_order": "antiferromagnetic", "kind_of_order_is_decided_in_this_method": true, "net_moment_μB_per_formula_unit": 0.0, "site_moments_μB": {"Mn": [4.49, -4.49]}, "list_of_orders": [{"order": "the ground state's order (spins opposed in half of the Mn–Mn pairs at 7.55 Å)", "energy_meV_per_magnetic_atom": -1.2}, {"order": "spins opposed in 2/3 of the Mn–Mn pairs at 7.55 Å", "energy_meV_per_magnetic_atom": -0.2}, {"order": "parallel spins", "energy_meV_per_magnetic_atom": 0}]}, "structure": {"cell": {"a": 10.677}, "sites": [["Cs", "8c", 0.25, 0.25, 0.25], ["Sr", "4a", 0, 0, 0], ["Mn", "4b", 0.5, 0.5, 0.5], ["Cl", "24e", 0.2637, 0, 0]], "relaxed_in": "r²SCAN+U+rVV10 (U = 1.7 eV on Mn)", "starting_structure": "a calculated one from the Alexandria database"}, "ground_state": {"method": "r²SCAN+U+rVV10", "program": "dft", "energy_above_hull_meV_per_atom": 13}, "notes_on_the_results": {"notes": ["By their coarse meshes of k-points, the list's energies can be several meV off.", "Spins are opposed in half of the Mn–Mn pairs at 7.55 Å and in all at 10.68 Å. The spins form alternating (111) layers, 6.2 Å apart. With its spins parallel, the net moment is 5.00 μB per formula unit, which counts the spin outside the spheres too. The spins lie 7.5 Å or more apart and hardly couple, so they would be paramagnetic at all but the lowest temperatures.", "This is the lowest state found from three collinear starts. The list's distances and energies, per Mn, are from rougher runs with fewer k-points, on the structure relaxed from parallel spins. With the full k-points, and relaxed only where that promised a gain, this state lies 0.5 meV per Mn below parallel spins. Relaxing this order promised next to no gain, so its structure is the one to which the parallel start relaxed."]}}